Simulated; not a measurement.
{"subject": "Diffusion of one Nb adatom at a close-packed step of Au(100)", "series": ["Adatoms at a close-packed step of Au(100), in which the adatom changes", "Nb adatoms at a close-packed step of metals' fcc (100) faces, in which the substrate's metal changes"], "substrate": "The cell has Au₈₀ and one adatom, in 11.60 × 13.29 Å at 84°, and is 24.1 Å high. It was cut from the fcc crystal (a = 4.101 Å in r²SCAN+rVV10), with close-packed rows along x, and its lowest 40 atoms are held. The slab is the vicinal (9 1 1) face, whose straight steps have no kinks and lie only four or five rows apart. The clean slab was relaxed in each semilocal method, also from one random shake, which found nothing lower by over 0.02 eV. No other reconstruction was tried, whatever the real face does.", "method": {"r²SCAN+rVV10": "Plane-wave PAW in the DFT code, with a cutoff of 450 eV (the middle of a smooth one), 3 × 3 k-points centred on Γ, Gaussian smearing of 0.15 eV extrapolated to zero, and a dipole correction. Spin is collinear, with a free moment. Each site and saddle is converged to 0.03 eV/Å on DFT's own forces, and each saddle's DFT curvature along its path is negative or nearly zero, unless a doubt says otherwise. Forces had an SCF tolerance of 1e-6 eV an atom, which is looser than the default. Each energy had the default, and the program's search for lower electronic states.", "PBEsol": "Converged in the same way at its own lattice constant (-0.4%), with a cutoff of 420 eV. Its points began at r²SCAN+rVV10's, and it had no search of its own for other sites or paths.", "RPBE": "Converged in the same way at its own lattice constant (+2.4%), with a cutoff of 420 eV. Its points began at r²SCAN+rVV10's, and it had no search of its own for other sites or paths.", "search": "The learned potential PET-MAD-S v1.6.0, corrected to this case's 30 r²SCAN+rVV10 points, proposed the structures. From 18 unlike places it found 1 site and traced 3 paths between sites. Exchange with the surface's atoms isn't covered. Every energy here is DFT's, but which sites a saddle joins, and the stability of each point in other directions, rest on that corrected potential.", "left_out": "The energies have no zero-point or thermal part, and no spin–orbit coupling. The cell is neutral, and the surface has no defects but those named."}, "known_errors": ["Against 5 measured barriers along steps, r²SCAN+rVV10's median error is 35% (0.27 eV), and against 10 measured Ehrlich–Schwoebel barriers it is 0.15 eV (120% of their mean size), with 0.68 eV the worst. PBEsol's are 39% and 136%, and RPBE's 30% and 98%. Always guessing the median measured value would err by 18% and 0.05 eV (44%), so both miss our marks. It was noticed afterwards that one measured descent probably counts from a trap at the step's brink. Counted so, r²SCAN+rVV10's median error falls to 0.10 eV (85%), which still misses. Real steps have kinks, at which descent can be easier. On flat faces, mostly of metals, r²SCAN+rVV10's barriers have a median error of 26% against 87 measurements, which misses our mark of 20%.", "Against 26 measured adsorption energies of metal atoms, nearly all on metals, r²SCAN+rVV10's median error is 26% (0.53 eV; always guessing the measured median gives 15%), and it binds too strongly in 21. That misses our mark of 10%.", "A harder search from other starts, begun on another potential, was made for 7 random cases of this sort (1 slower one had not ended, and may do worse). It changed none of 27 barriers by over 0.03 eV, and 1 more had a value in only one of the searches. Rearranged structures are only met by chance, and it met one over 0.1 eV below the usual search's lowest in none of those cases.", "In 4 random cases at steps, one more layer with a finer k-mesh and more vacuum changed barriers by a mean of 0.02 eV (4% of their mean size) and at most 0.05 eV, and adsorption energies by a mean of 0.01 eV (1% or less of their mean size) and at most 0.01 eV. It changed one case's Ehrlich–Schwoebel barriers by more, from +0.09 to -0.06 eV by a hop, and from -0.07 to -0.16 by exchange. Wider terraces weren't tried. "], "meanings": "An adsorption energy is from the clean slab and the free atom, and is negative where the atom binds. The terrace's hop runs along the step, between the first and second rows behind the edge's own. A barrier for descending counts from the lowest site at the brink, or from the terrace's if the brink has none. An Ehrlich–Schwoebel barrier is the descent's saddle less that of the terrace's hop. In an exchange the adatom takes the place of an atom of the edge, and pushes it out to the step's foot. Exchange on the terrace and along the foot isn't covered, though on some (100) faces it is the terrace's easier move.", "doubts": ["Some of these results are doubtful; see the notes after them."], "energies_eV": {"barrier for hopping along the step's foot": {"r²SCAN+rVV10": 0.48, "PBEsol": 0.501}, "adsorption energy at the step's foot": {"r²SCAN+rVV10": -4.826, "PBEsol": -5.594, "RPBE": -4.253}, "adsorption energy in the rearranged structure": {"r²SCAN+rVV10": -6.558}}, "not_found": ["r²SCAN+rVV10 has no barrier for hopping on the terrace, as its search found no stable site or no path for that.", "RPBE has no barrier for hopping along the step's foot, as it puts the saddle's structure 0.007 eV below the site's.", "r²SCAN+rVV10 has no barrier for descending by a hop, as its search found no stable site or no path for that."], "agreement_between_methods": ["The barrier for hopping along the step's foot spans 0.021 eV among these 2 methods, or 4% of their mean size.", "The adsorption energy at the step's foot spans 1.341 eV among these 3 methods, or 27% of their mean size.", "They agree on the sign of each energy that more than one of them gives."], "rates_per_second": {"about": "At 25, 100, 250 and 400 °C, for crossing one copy of that saddle from the site that its barrier counts from, by transition-state theory with no tunnelling or recrossing. The prefactors haven't been checked against measurements, and an error of 0.1 eV in a barrier changes a rate 49-fold at 25 °C and 5.6-fold at 400 °C.", "hopping along the step's foot": {"prefactor": "6.2e12, 7.8e12, 1.1e13, 1.4e13 (assumed to be kT/h, so these rates may be tenfold off or more)", "r²SCAN+rVV10": "4.8e4, 2.6e6, 2.6e8, 3.6e9", "PBEsol": "2.1e4, 1.3e6, 1.6e8, 2.5e9", "fastest_over_slowest": "2.3, 1.9, 1.6, 1.4"}}, "sites_and_saddles_in_r²SCAN+rVV10": {"site at the step's foot": {"nearest_neighbours_A": "3 Au at 2.68, 1 Au at 2.69, 1 Au at 2.80", "distance_beyond_the_edge's_row_A": 2.97, "height_over_the_edge's_row_A": -0.21, "most_displaced_atom_of_the_slab": "Au, by 0.24 Å", "adatom's_Bader_charge_e": 1.27, "adatom's_Hirshfeld_moment_muB": 1.88, "cell's_moment_muB": 2.32, "change_in_the_work_function_eV": -0.3, "atoms_around_the_adatom_A": "Nb 0.00 0.00 0.00; Au 1.62 -1.06 -1.84; Au -1.63 -1.06 -1.84; Au -1.55 1.81 -1.24; Au 1.55 1.81 -1.25; Au 0.00 -2.79 -0.21; Au 0.00 0.58 -3.62; Au -2.93 -2.99 -0.23; Au 2.92 -3.00 -0.22"}, "saddle along the step's foot": {"nearest_neighbours_A": "1 Au at 2.57, 2 Au at 2.71, 2 Au at 2.76, 1 Au at 2.77", "distance_beyond_the_edge's_row_A": 2.29, "height_over_the_edge's_row_A": 0.2, "most_displaced_atom_of_the_slab": "Au, by 1.18 Å, with its neighbours 1 Au at 2.66, 1 Nb at 2.71, 1 Au at 2.74, 1 Au at 2.79 Å", "adatom's_Bader_charge_e": 1.4, "adatom's_Hirshfeld_moment_muB": 1.09, "cell's_moment_muB": 1.27, "change_in_the_work_function_eV": -0.29, "adatom's_rough_share_of_the_motion_along_the_path": 0.17, "atoms_around_the_adatom_A": "Nb 0.00 0.00 0.00; Au -0.01 -0.41 -2.54; Au 2.55 0.06 -0.91; Au -2.55 0.09 -0.93; Au -0.02 2.34 -1.47; Au 1.42 -2.35 -0.33; Au -1.43 -2.35 -0.34"}, "rearranged structure": {"nearest_neighbours_A": "1 Au at 2.65, 1 Au at 2.79, 1 Au at 2.81, 1 Au at 2.82, 1 Au at 2.83, 1 Au at 2.84, 2 Au at 2.85, 1 Au at 2.90, 1 Au at 2.92, 1 Au at 3.02", "distance_beyond_the_edge's_row_A": 1.56, "height_over_the_edge's_row_A": -1.91, "most_displaced_atom_of_the_slab": "Au, by 2.42 Å, with its neighbours 1 Nb at 2.65, 1 Au at 2.72, 1 Au at 2.80, 1 Au at 2.81, 1 Au at 2.86 Å", "adatom's_Bader_charge_e": 1.61, "adatom's_Hirshfeld_moment_muB": 0.0, "change_in_the_work_function_eV": -0.08, "atoms_around_the_adatom_A": "Nb 0.00 0.00 0.00; Au 1.30 1.07 2.04; Au -1.40 -1.72 1.68; Au -2.78 0.24 0.30; Au -1.43 1.70 -1.73; Au 1.47 1.70 -1.73; Au 1.48 -1.71 1.72; Au -1.45 -1.11 -2.19; Au 1.47 -1.11 -2.18; Au 0.03 -2.86 -0.46; Au -0.13 2.87 0.56; Au 3.02 0.07 0.07; Au 0.02 0.61 -4.02; Au -2.87 -2.90 -0.49; Au 2.94 -2.90 -0.45; Au 2.90 2.95 0.59"}}, "clean_surface": {"work_function_eV": {"r²SCAN+rVV10": 5.13, "PBEsol": 5.18, "RPBE": 4.89}}, "free_atom": {"moment_muB": {"r²SCAN+rVV10": 5.0, "PBEsol": 5.0, "RPBE": 5.0}, "has_fractional_occupations_in": ["PBEsol"]}, "notes_on_the_results": {"doubts": ["r²SCAN+rVV10 converged on a lower minimum than the one given, which the search's last paths don't include, so it may have missed a lower site.", "At the top of the barrier for hopping along the step's foot, one of the slab's atoms is 1.2 Å out of its place in r²SCAN+rVV10. So that route isn't the plain hop over a bridge.", "The search met a structure in which the atom has gone beneath the surface, or displaced or reacted with its atoms, and which is 1.73 eV lower in r²SCAN+rVV10. So any barriers are those of a metastable adatom, and the barrier to that structure, which wasn't calculated, may be lower."]}, "run_times": ["r²SCAN+rVV10 relaxation of a bulk metal in the DFT code (1 atoms): 8 s on 8 vCPUs (AMD EPYC).", "r²SCAN+rVV10 relaxation of a clean slab (80 atoms): 1,035 s on 16 vCPUs (AMD EPYC 9755).", "search for sites and paths on the learned potential PET-MAD-S v1.6.0 (81 atoms): 691 s on 8 vCPUs (Intel Xeon).", "r²SCAN+rVV10 single points that steer the search in the DFT code, 12 runs (81 atoms): 15 to 91 s each on one H100.", "search for sites and paths on the learned potential PET-MAD-S v1.6.0, corrected to the DFT points so far, 4 runs (81 atoms): 290 to 682 s each on 8 vCPUs (AMD EPYC).", "r²SCAN+rVV10 points that settle a minimum, and its search for lower states, in the DFT code, 3 runs (81 atoms): 50 to 60 s each on one H100.", "r²SCAN+rVV10 points that settle a saddle, and its search for lower states, in the DFT code (81 atoms): 66 s on one H100.", "r²SCAN+rVV10 single point of a clean slab, with the search for lower states, in the DFT code (80 atoms): 721 s on 16 vCPUs (AMD EPYC).", "r²SCAN+rVV10 states of a free atom in the DFT code (1 atoms): 89 s on 8 vCPUs (AMD EPYC).", "PBEsol relaxation of a bulk metal in the DFT code (1 atoms): 7 s on 8 vCPUs (AMD EPYC).", "PBEsol relaxation of a clean slab, 2 runs (80 atoms): 87 to 817 s each on 16 vCPUs (Intel Xeon 6975P-C, Intel Xeon Platinum 8488C).", "PBEsol single point of a clean slab, with the search for lower states, in the DFT code (80 atoms): 424 s on 16 vCPUs (Intel Xeon 6975P-C).", "PBEsol states of a free atom in the DFT code (1 atoms): 28 s on 8 vCPUs (AMD EPYC).", "PBEsol points that settle a minimum, and its search for lower states, in the DFT code (81 atoms): 39 s on one H100.", "PBEsol points that settle a saddle, and its search for lower states, in the DFT code (81 atoms): 48 s on one H100.", "RPBE relaxation of a bulk metal in the DFT code (1 atoms): 7 s on 8 vCPUs (AMD EPYC).", "RPBE relaxation of a clean slab, 2 runs (80 atoms): 122 to 603 s each on 16 vCPUs (AMD EPYC 9755).", "RPBE single point of a clean slab, with the search for lower states, in the DFT code (80 atoms): 672 s on 16 vCPUs (AMD EPYC 9755).", "RPBE states of a free atom in the DFT code (1 atoms): 17 s on 8 vCPUs (AMD EPYC).", "RPBE points that settle a minimum, and its search for lower states, in the DFT code (81 atoms): 62 s on one H100.", "RPBE points that settle a saddle, and its search for lower states, in the DFT code (81 atoms): 81 s on one H100."]}